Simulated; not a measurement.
{"formula": "RbNbCl6", "space_group": "C2/c", "property": "electric field gradients and quadrupole couplings", "method": {"name": "r²SCAN+rVV10", "program": "dft", "known_error": "In our tests on 74 crystals, 83 quadrupole couplings of various elements lay typically 10% from the measured ones, and within 25% four times in five, though small ones can be far off."}, "notes": ["The gradients are for atoms at rest. Vzz is the tensor's principal value of largest size. A coupling is the size of eQVzz/h, for the isotope's tabulated quadrupole moment Q (Stone, IAEA, INDC(NDS)-0833, 2021). A site's number counts its element's sites in the structure's order.", "The remaining notes are on the crystal's structure and ground state.", "The gap of a halide in r²SCAN+rVV10 is typically 25 to 35% too narrow, by our tests."], "values": {"sites": {"Rb": {"Vzz_1e21_V_per_m2": -0.23, "asymmetry": 0.28, "isotope": "87Rb", "quadrupole_coupling_size_MHz": 0.757, "highest_NQR_line_MHz": 0.384}, "Nb": {"Vzz_1e21_V_per_m2": -0.26, "asymmetry": 0.18, "isotope": "93Nb", "quadrupole_coupling_size_MHz": 2.04, "highest_NQR_line_MHz": 0.339}, "Cl1": {"Vzz_1e21_V_per_m2": 7.74, "asymmetry": 0.15, "Vzz_axis": "towards a neighbouring Nb", "isotope": "35Cl", "quadrupole_coupling_size_MHz": 15.3, "highest_NQR_line_MHz": 7.68}, "Cl2": {"Vzz_1e21_V_per_m2": 6.95, "asymmetry": 0.18, "Vzz_axis": "towards a neighbouring Nb", "isotope": "35Cl", "quadrupole_coupling_size_MHz": 13.7, "highest_NQR_line_MHz": 6.9}, "Cl3": {"Vzz_1e21_V_per_m2": 7.2, "asymmetry": 0.3, "Vzz_axis": "towards a neighbouring Nb", "isotope": "35Cl", "quadrupole_coupling_size_MHz": 14.2, "highest_NQR_line_MHz": 7.21}}}, "structure": {"cell": {"a": 11.845, "b": 6.134, "c": 11.961, "beta": 101.54}, "sites": [["Rb", "4e", 0, 0.0978, 0.25], ["Nb", "4c", 0.25, 0.25, 0], ["Cl", "8f", 0.0775, 0.4018, 0.8945], ["Cl", "8f", 0.1464, 0.0632, 0.535], ["Cl", "8f", 0.2141, 0.4133, 0.1686]], "relaxed_in": "r²SCAN+rVV10", "starting_structure": "a calculated one from the Materials Project"}, "ground_state": {"method": "r²SCAN+rVV10", "program": "dft", "energy_above_hull_meV_per_atom": 0, "magnetic_order": "none"}, "notes_on_the_results": {"notes": ["By Löwdin's projections, Cl1's p orbital along the axis of Vzz holds 1.71 electrons, and the two across it 1.83 each on average; Cl2's p orbital along the axis of Vzz holds 1.71 electrons, and the two across it 1.83 each on average; Cl3's p orbital along the axis of Vzz holds 1.71 electrons, and the two across it 1.83 each on average. These counts move charge from anions to cations, so they compare only between sites with like neighbours, and to about 0.03 electron. In our tests an imbalance of under 0.2 electron followed the gradient poorly."]}, "run_times": {"this_property": ["r²SCAN+rVV10 single point with electric field gradients (16 atoms, 98 k-points): 13 s on 16 vCPUs (Intel Xeon).", "r²SCAN+rVV10 single point (16 atoms, 98 k-points): 17 s on 16 vCPUs (Intel Xeon).", "Together these used 8.0 vCPU-minutes."]}}